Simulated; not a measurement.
{"formula": "Pb3CdSe4", "space_group": "R-3m", "property": "relaxed structure and formation energy", "method": {"name": "r²SCAN+rVV10", "program": "dft", "known_error": "On compounds with a large volume per atom in our tests, it missed measured formation enthalpies by 0.06 eV per atom and volumes by 1.7% on average. Its competing phases and elements may have used any of our builds. Put on one zero, their energies agreed within 0.13 meV per atom in nine of ten, but about one magnetic run in fifty ended in another state."}, "notes": ["A learned potential took the relaxation's first steps, and DFT finished it. No distortion of lower symmetry was looked for, except any that an order of spins or orbitals brings, so the crystal may be unstable against one.", "The values with spin–orbit coupling rest on a further run, with no atom moved. All the others leave it out. In our tests on four compounds of Pb, formation energies lay 0.12 eV per atom below measured enthalpies on average without the coupling, and 0.03 below with it.", "The hull is built from a list of measured and predicted phases of these elements, in the same method. Most of those were relaxed by a learned potential and then loosely by DFT, which in a few left the potential's cell as it was.", "Without spin–orbit coupling, which lowers free atoms of Tl, Pb, Bi and Po, the cohesive energy is too high.", "A label such as Pb1 counts that element's sites, in the structure's order.", "The formation energy is relative to fcc Pb, hcp Cd and trigonal Se.", "Our list of phases has no other structure of this formula, so none was compared.", "The relaxed crystal is itself among the listed phases, one from the Materials Project.", "Its two gaps alone don't show whether spin–orbit coupling has inverted the bands.", "Without spin–orbit coupling, the gap in r²SCAN+rVV10 of a compound of Pb, Bi or Po can be far wider than the real one, as it is in PbTe and Bi₂Te₃.", "With spin–orbit coupling a gap in r²SCAN+rVV10 is usually too narrow, unless the bands are inverted, so it needn't be nearer the real one than the gap without."], "structure": {"cell": {"a": 4.254, "c": 41.699}, "sites": [["Pb", "3a", 0, 0, 0], ["Pb", "6c", 0, 0, 0.2466], ["Cd", "3b", 0, 0, 0.5], ["Se", "6c", 0, 0, 0.1307], ["Se", "6c", 0, 0, 0.3768]], "relaxed_in": "r²SCAN+rVV10", "before_relaxation": {"source": "a calculated one from the Materials Project", "space_group": "R-3m", "cell": {"a": 4.347, "c": 41.857}, "sites": [["Pb", "3a", 0, 0, 0], ["Pb", "6c", 0, 0, 0.2461], ["Cd", "3b", 0, 0, 0.5], ["Se", "6c", 0, 0, 0.1299], ["Se", "6c", 0, 0, 0.3765]]}}, "values": {"formation_energy_eV_per_atom": -0.66, "energy_above_hull_meV_per_atom": 24, "cohesive_energy_eV_per_atom": 3.34, "band_gap_eV": 0.73, "gap_is_direct": true, "least_direct_gap_eV": 0.73, "density_g_per_cm3": 8.0, "volume_Å3_per_atom": 27.24, "magnetic_order": "none", "formation_energy_with_spin_orbit_eV_per_atom": -0.58, "band_gap_with_spin_orbit_eV": 0.33, "least_direct_gap_with_spin_orbit_eV": 0.33, "dimensions_of_bonding": 3, "is_polar": false, "nearest_neighbours_Å": {"Cd–Se": 2.88, "Pb–Se": 3.05}, "neighbours": {"Pb1": "6 Se at 3.05 Å [PbSe₆ octahedron]", "Pb2": "6 Se (3 at 3.05 and 3 at 3.07 Å) [PbSe₆ octahedron]", "Cd": "6 Se at 2.88 Å [CdSe₆ octahedron, angles 85 to 95°]", "Se1": "3 Cd at 2.88 Å and 3 Pb at 3.07 Å", "Se2": "6 Pb at 3.05 Å"}, "lowest_mixture_of_other_formulas": [{"formula": "PbSe", "space_group": "Fm-3m", "share_of_atoms": 0.75, "formation_energy_eV_per_atom": -0.669, "structure_is_from": "the Materials Project"}, {"formula": "CdSe", "space_group": "P6_3mc", "share_of_atoms": 0.25, "formation_energy_eV_per_atom": -0.726, "structure_is_from": "the Materials Project"}], "energy_above_that_mixture_meV_per_atom": 24}, "notes_on_the_results": {"notes": ["Through its 6 Se, Pb1 shares edges with 12 Pb, and corners with 6 Pb (Pb–Se–Pb 180°). Through its 6 Se, Pb2 shares edges with 9 Pb and 3 Cd, and corners with 3 Pb (Pb–Se–Pb 180°) and 3 Cd. Through its 6 Se, Cd shares edges with 6 Pb and 6 Cd, and corners with 6 Pb.", "No moments survive from a start with parallel spins.", "The band gap is direct, at the zone-boundary point k = (0, 0, 1.5). Here k is in the reciprocal axes of the conventional cell."]}, "run_times": {"relaxation_and_ground_state": ["The learned potential PET-MAD, first guess at the structure, which DFT may not use (8 atoms): 19 s on 4 vCPUs (Intel Xeon).", "r²SCAN+rVV10 single point, 3 runs (8 atoms): from 4 s (49 k-points) to 9 s (49 k-points, spin-polarised) on 4 vCPUs, summing to 21 s.", "r²SCAN+rVV10 relaxation (8 atoms, 49 k-points, 5 steps): 9 s on 4 vCPUs (AMD EPYC 9R45).", "r²SCAN+rVV10 single point with band energies, 2 runs (8 atoms, 49 k-points): 7 s (bands at 42 k-points) and 7 s (bands at 24 k-points) on 4 vCPUs.", "r²SCAN+rVV10+SOC single point with band energies, 2 runs (8 atoms, 49 k-points): 27 s (with a search for the band edges over many further k-points) and 30 s (bands at 7 k-points) on 4 vCPUs (Intel Xeon).", "Together these used 8.0 vCPU-minutes."]}}